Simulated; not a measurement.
{"formula": "La4CeN5", "space_group": "I4", "property": "relaxed structure and formation energy", "method": {"name": "r²SCAN", "program": "dft", "known_error": "On compounds other than oxides and halides in our tests, it missed measured formation enthalpies by 0.06 eV per atom and volumes by 1.6% on average. Its competing phases and elements may have used any of our builds. Put on one zero, their energies agreed within 0.13 meV per atom in nine of ten, but about one magnetic run in fifty ended in another state."}, "notes": ["A learned potential took the relaxation's first steps, and DFT finished it. No distortion of lower symmetry was looked for, except any that an order of spins or orbitals brings, so the crystal may be unstable against one.", "The hull is built from a list of measured and predicted phases of these elements, in the same method. Most of those were relaxed by a learned potential and then loosely by DFT, which in a few left the potential's cell as it was.", "The states at the Fermi level are averaged over about 0.1 eV.", "A label such as N1 counts that element's sites, in the structure's order.", "The formation energy is relative to double hcp La, fcc Ce and N₂ molecules.", "Our list of phases has no other structure of this formula, so none was compared.", "r²SCAN leaves the 4f electron of trivalent Ce at the Fermi level, which can make an insulator a metal. A partly filled 4f shell has several states in r²SCAN, and a calculation can end in one that is up to 0.1 eV per atom above the lowest."], "structure": {"cell": {"a": 8.276, "c": 5.256}, "sites": [["La", "8c", 0.1023, 0.2987, 0], ["Ce", "2a", 0, 0, 0.4909], ["N", "2a", 0, 0, 0.0272], ["N", "8c", 0.094, 0.2813, 0.5009]], "relaxed_in": "r²SCAN", "before_relaxation": {"source": "a calculated one from the Alexandria database", "space_group": "I4", "cell": {"a": 8.285, "c": 5.259}, "sites": [["La", "8c", 0.1024, 0.2988, 0], ["Ce", "2a", 0, 0, 0.4914], ["N", "2a", 0, 0, 0.0265], ["N", "8c", 0.0943, 0.2809, 0.5006]]}}, "values": {"formation_energy_eV_per_atom": -1.565, "energy_above_hull_meV_per_atom": 2, "cohesive_energy_eV_per_atom": 5.93, "band_gap_eV": 0.0, "states_at_fermi_level_per_eV_per_atom": 0.32, "unenhanced_sommerfeld_coefficient_mJ_per_K2_per_mol_of_atoms": 0.76, "density_g_per_cm3": 7.06, "volume_Å3_per_atom": 18.0, "magnetic_order": "none", "dimensions_of_bonding": 3, "is_polar": true, "nearest_neighbours_Å": {"Ce–N": 2.44, "La–N": 2.6}, "neighbours": {"La": "6 N at 2.60 to 2.80 Å, 3 Ce (1 at 3.67, 1 at 3.69 and 1 at 3.74 Å) and 9 La at 3.68 to 3.74 Å [LaN₆ octahedron, angles 83 to 94°]", "Ce": "6 N (1 at 2.44, 4 at 2.45 and 1 at 2.82 Å) and 12 La (4 at 3.67, 4 at 3.69 and 4 at 3.74 Å) [CeN₆ octahedron, uneven bonds]", "N1": "2 Ce at 2.44 and 2.82 Å and 4 La at 2.62 Å", "N2": "1 Ce at 2.45 Å and 5 La at 2.60 to 2.80 Å"}, "lowest_mixture_of_other_formulas": [{"formula": "LaN", "space_group": "I4mm", "share_of_atoms": 0.6, "formation_energy_eV_per_atom": -1.531, "structure_is_from": "our own calculations"}, {"formula": "LaCeN2", "space_group": "R-3m", "share_of_atoms": 0.4, "formation_energy_eV_per_atom": -1.619, "structure_is_from": "the Materials Project"}], "energy_above_that_mixture_meV_per_atom": 2}, "notes_on_the_results": {"notes": ["Through its 6 N, La shares edges with 9 La and 3 Ce, and corners with 5 La (La–N–La 173 to 174°) and 1 Ce. Through its 6 N, Ce shares edges with 12 La, and corners with 4 La and 2 Ce (Ce–N–Ce 180°).", "The LaN in the mixture lies 12 meV per atom below a measured form, which is in space group Fm-3m (COD 1537959).", "The relaxed crystal is itself among the listed phases, one from Alexandria.", "No lower state came from starting with parallel or opposed spins."]}, "run_times": {"relaxation_and_ground_state": ["The learned potential PET-MAD, first guess at the structure, which DFT may not use (10 atoms): 12 s on 4 vCPUs (Intel Xeon).", "r²SCAN single point, 7 runs (10 atoms): from 13 s (180 k-points, light settings) to 40 s (500 k-points) on 4 vCPUs, summing to 2.6 min.", "r²SCAN single point, 3 runs (20 atoms, spin-polarised, light settings): from 12 s (90 k-points) to 30 s (128 k-points) on 16 vCPUs (AMD EPYC), summing to 62 s.", "r²SCAN relaxation (10 atoms, 256 k-points, 7 steps): 17 s on 16 vCPUs (AMD EPYC).", "r²SCAN single point with band energies (10 atoms, 256 k-points, bands at 191 k-points): 17 s on 16 vCPUs (AMD EPYC).", "Together these used 37 vCPU-minutes."]}}